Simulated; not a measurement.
{"formula": "Cu2AlBr6", "space_group": "C2/m", "property": "magnetic ground state among collinear orders", "method": {"name": "r²SCAN+U+rVV10 (U = 3 eV on Cu)", "program": "dft", "known_error": "It can choose the wrong order, or give one to a crystal that really has none, and on three antiferromagnets of divalent Cu in our tests, r²SCAN with a U made the strongest coupling 1.3 to 1.9 times the measured one. Its competing phases and elements may have used any of our builds. Put on one zero, their energies agreed within 0.13 meV per atom in nine of ten, but about one magnetic run in fifty ended in another state."}, "notes": ["The moments are spins alone, and a site's is that within a sphere whose radius is about 0.4 of its atom's shortest bond.", "A label such as Cu1 counts that element's sites, in the structure's order.", "In our tests on five chlorides and bromides, the gap in r²SCAN with a U was up to 1.5 eV too narrow."], "caution": "Some of these results are doubtful; see the notes after them.", "values": {"magnetic_order": "antiferromagnetic", "kind_of_order_is_decided_in_this_method": false, "net_moment_μB_per_formula_unit": 0.0, "site_moments_μB": {"Cu1": [0.2, -0.2], "Cu2": [0.35, -0.35], "Br4": [0.04, -0.04], "Br1": [0.1, -0.1], "Br2": [0.1, -0.1]}, "list_of_orders_from_another_structure_or_filling": [{"order": "parallel spins", "energy_meV_per_magnetic_atom": 0}, {"order": "the ground state's order (spins opposed in none of the Cu–Cu pairs at 3.43 Å, all at 5.07 Å and all at 6.43 Å)", "energy_meV_per_magnetic_atom": 1.1}, {"order": "spins opposed in none of the Cu–Cu pairs at 3.43 Å, all at 5.07 Å and none at 6.43 Å", "energy_meV_per_magnetic_atom": 2.2}, {"order": "spins opposed in 1/4 of the Cu–Cu pairs at 3.43 Å, half at 5.07 Å and none at 6.43 Å", "energy_meV_per_magnetic_atom": 6.4}, {"order": "spins opposed in all of the Cu–Cu pairs at 3.43 Å, all at 5.07 Å and all at 6.43 Å", "energy_meV_per_magnetic_atom": 22}]}, "structure": {"cell": {"a": 13.95, "b": 12.747, "c": 6.247, "beta": 113.65}, "sites": [["Cu", "4i", 0.1942, 0, 0.0818], ["Cu", "4i", 0.3045, 0, 0.7703], ["Al", "4g", 0, 0.2464, 0], ["Br", "4i", 0.1544, 0, 0.4185], ["Br", "4i", 0.3739, 0, 0.1745], ["Br", "8j", 0.0985, 0.1543, 0.8395], ["Br", "8j", 0.1163, 0.3373, 0.3227]], "relaxed_in": "r²SCAN+U+rVV10 (U = 3 eV on Cu)", "starting_structure": "a calculated one from the Alexandria database"}, "ground_state": {"method": "r²SCAN+U+rVV10", "program": "dft", "energy_above_hull_meV_per_atom": 49}, "notes_on_the_results": {"notes": ["By their coarse meshes of k-points, the list's energies can be several meV off.", "The runs in the list of orders had another structure, spin state or filling of the orbitals than the ground state, so their energies don't measure the coupling of its spins.", "The crystal's relaxation began in space group C2/c with 18 atoms in the primitive cell, and didn't keep that symmetry.", "The magnetic order is undecided, since the lowest states are too close to rank with confidence. One of them has a net moment of 1.0 μB per formula unit, and the values are for another. Spins are parallel out to 3.94 Å, and opposed in all of the Cu2–Cu2 pairs at 5.04 Å and in all of the Cu1–Cu1 pairs at 5.09 Å. The spins form (110) layers 1.0 to 3.5 Å apart, two up and two down.", "This is the lowest state found from 24 collinear starts. The list's distances and energies, per Cu, are from rougher runs with fewer k-points, on one structure from earlier in the search, far from the final one. With the two compared states relaxed and with the full k-points, this state lies 0.2 meV per Cu below parallel spins. The gap depends on the order: in r²SCAN+U+rVV10 and on the same k-points, another state, with a net moment of 1.0 μB per formula unit, has a gap that is 0.10 eV narrower. The list leaves out further states, from +24 up. In the list, the states at 0, +1.1, +6.4 and +22 are metals.", "Parallel spins gain 69 meV per Cu by a distortion that changes the crystal's symmetry, to which an opposed order led, and the comparison allows for that.", "The electrons with a U may settle in several states, and this is the lowest that a search found in this cell."]}}